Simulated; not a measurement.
{"formula": "Ca2Pt4Ga3Sn", "space_group": "P-4m2", "property": "plasma frequency and Fermi velocity", "method": {"name": "r²SCAN", "program": "The DFT code and BoltzTraP2 26.3.1", "known_error": "In our tests on 28 metals, its plasma frequencies missed the measured ones by 13% in the median and were mostly too high, most of all in the magnets Fe and FeSn, at 1.7 and 2.6 times the measured."}, "notes": ["BoltzTraP2 interpolated the bands from 693 irreducible k-points. The sums over the Fermi surface are at 300 K, without spin–orbit coupling. The plasma frequency is Drude's, unscreened. All electrons are taken to have one mean free path λ, which isn't calculated. Correlations that make electrons heavier are left out."], "structure": {"cell": {"a": 4.203, "c": 10.956}, "sites": [["Ca", "2g", 0, 0.5, 0.2439], ["Pt", "1a", 0, 0, 0], ["Pt", "1b", 0.5, 0.5, 0], ["Pt", "2g", 0, 0.5, 0.6462], ["Ga", "1c", 0.5, 0.5, 0.5], ["Ga", "2g", 0, 0.5, 0.8707], ["Sn", "1d", 0, 0, 0.5]], "relaxed_in": "r²SCAN", "starting_structure": "a calculated one from the Alexandria database"}, "values": {"plasma_frequency_eV": 3.91, "rms_fermi_velocity_1e5_m_per_s": 5.06, "resistivity_times_mean_free_path_1e-16_ohm_m2": 17.2, "lowest_plasma_frequency_eV": 2.81, "highest_plasma_frequency_eV": 4.35, "resistivity_times_mean_free_path_along_best_axis_1e-16_ohm_m2": 13.6, "resistivity_times_mean_free_path_along_worst_axis_1e-16_ohm_m2": 36.4}, "ground_state": {"method": "r²SCAN", "program": "dft", "energy_above_hull_meV_per_atom": 25, "magnetic_order": "none"}, "notes_on_the_results": {"notes": ["The plasma frequency is 4.35 eV in the ab plane and 2.81 along c, with a root mean square of 3.91. On their own k-mesh, these sums have 0.44 states per eV and atom at the Fermi level.", "The resistivity times λ is 13.6 × 10⁻¹⁶ Ω m² in the ab plane and 36.4 along c, with a harmonic mean of 17.2."]}, "run_times": {"this_property": ["r²SCAN single point with band energies (10 atoms, 256 k-points, bands at 50 k-points): 28 s on 4 vCPUs (AMD EPYC).", "r²SCAN single point with band energies, 6 runs (10 atoms, 256 k-points): from 15 s (bands at 115 k-points) to 34 s (bands at 320 k-points) on 16 vCPUs (AMD EPYC), summing to 2.7 min.", "BoltzTraP2, band interpolation and Boltzmann transport, 4 runs (10 atoms, 10 bands): from 6 s (50 irreducible k-points) to 9 s (693 irreducible k-points) on 4 vCPUs (AMD EPYC), summing to 28 s.", "Together these used 47 vCPU-minutes."]}}